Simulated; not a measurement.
{"formula": "GdAs", "space_group": "Fm-3m", "property": "relaxed structure and ground state", "method": {"name": "rev-vdW-DF2", "program": "VASP 6.6.1", "in_general": "The crystal is relaxed with density functional theory in VASP, a plane-wave PAW code, using rev-vdW-DF2, a nonlocal van der Waals functional, with spin. DFT starts from a learned potential's guess (PET-MAD or PET-OMat) where that lies near the starting structure, and from the starting structure too where the guess goes far. A few collinear magnetic orders are tried wherever a moment survives, and the relaxation keeps the starting symmetry unless such an order lowers it. All this is at 0 K, for perfectly ordered crystals, without zero-point energy, spin–orbit coupling or a Hubbard U. VASP gives the energies, forces and stresses, and our own optimiser moves the atoms and the cell, with the stress corrected for the finite cutoff."}, "caution": "Some of these results are doubtful; see the notes after them.", "values": {"volume_Å3_per_atom": 25.14, "density_g_per_cm3": 7.67, "formation_energy_eV_per_atom": -1.583, "band_gap_eV": 0.0, "magnetic_order": "ferromagnetic", "net_spin_moment_μB_per_formula_unit": 6.99, "largest_atomic_spin_moment_μB": 6.94}, "structure": {"cell": {"a": 5.859}, "sites": [["Gd", "4a", 0, 0, 0], ["As", "4b", 0.5, 0.5, 0.5]], "relaxed_in": "rev-vdW-DF2", "starting_structure": "a measured one from the Crystallography Open Database", "before_relaxation": {"space_group": "Fm-3m", "cell": {"a": 5.854}, "sites": [["Gd", "4a", 0, 0, 0], ["As", "4b", 0.5, 0.5, 0.5]]}}, "measured": ["Measured at an unlisted temperature: a = 5.854 Å (Wyckoff, Crystal Structures, volume 1, 1963; COD 9008637). The relaxed volume is 0.3% larger."], "notes_on_the_results": {"notes": ["Relaxed GdAs: space group Fm-3m, 2 atoms in the primitive cell, 25.14 Å³ per atom, 7.67 g/cm³", "Neighbours: Gd has 6 As at 2.93 Å [GdAs₆ octahedron]. As has 6 Gd at 2.93 Å.", "Formation energy: −1.583 eV per atom, from hcp Gd (space group P6_3/mmc, antiferromagnetic in rev-vdW-DF2, unlike the real metal) and grey As (space group R-3m).", "Magnetism: undecided, since the lowest states are too close to rank with confidence. One has opposed spins and no net moment, and the results here are for another, which is ferromagnetic, with a net moment of 6.99 μB per formula unit (μ₀M = 1.620 T). The moments within atomic spheres, whose radii are about 0.4 of each atom's shortest bond and so grow with it, are Gd 6.94, As −0.05 μB.", "This is the lowest state found from four collinear starts. On the structure relaxed from parallel spins, rougher runs with fewer k-points give the states these energies in meV per Gd, by the share of Gd–Gd pairs that are opposed: half at 4.14 Å and all at 5.86 Å, −0.1; parallel, 0; 2/3 at 4.14 Å and none at 5.86 Å, +0.8; 2/3 at 4.14 Å and 1/3 at 5.86 Å, +2.1. With each relaxed and with the full k-points, the best other state lies 0.3 meV per Gd higher.", "Band gap (rev-vdW-DF2): none, so it is a metal. Its electrons could fill whole bands, but these overlap the next by at least 1.16 eV. The density of states at the Fermi level, averaged over about 0.1 eV, is 0.09 per eV per atom. Its spin polarisation is 42%, in favour of the majority spin. It isn't a half-metal: the minority spin has a gap of 0.18 eV, but the Fermi level lies 0.14 eV above it."]}, "run_times": {"this_calculation": ["VASP, rev-vdW-DF2 single point, 6 runs (spin-polarised, light settings): from 29 s (2 atoms, 1,024 k-points) to 2.8 min (8 atoms, 256 k-points) on 16 vCPUs (AMD EPYC), summing to 7.0 min.", "The learned potential PET-OMat, finite-difference Hessian to precondition DFT's relaxation, 3 runs: from 6 s (4 atoms) to 9 s (2 atoms) on 4 vCPUs (AMD EPYC), summing to 23 s.", "VASP, rev-vdW-DF2 relaxation, 4 runs (spin-polarised): from 2.0 min (2 atoms, 1,024 k-points, 3 steps) to 14 min (4 atoms, 1,372 k-points, 5 steps) on 16 vCPUs (AMD EPYC), summing to 25 min.", "VASP, rev-vdW-DF2 single point with band energies (2 atoms, 14×14×14 k-mesh, bands at 133 k-points, spin-polarised): 90 s on 16 vCPUs (Intel Xeon).", "Together these used 8.9 vCPU-hours."]}}